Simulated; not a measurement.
{"formula": "MgInAlTe4", "space_group": "I-4", "property": "point defect", "of": {"defect": "Zn on In's site"}, "method": {"name": "HSE06 supercell at one k-point, with the atoms held where r²SCAN+rVV10 left them after a search in PBEsol, and corrected for its size", "program": "VASP 6.6.1, with our DFT code for the band gap and the permittivities, and pydefect 0.10.1 for the correction", "known_error": "Only two deep acceptors' levels were checked, which were 0.06 and 0.13 eV deeper than measured; it binds localised holes less deeply than our study in r²SCAN, by up to 2 eV in the widest gaps."}, "notes": ["Charges from +1 to −1 were calculated, in a supercell of 56 atoms whose images lie 12.4 Å apart. There, at one mean-value k-point, away from Γ, VASP relaxed eight defect structures with PBEsol, and then, with r²SCAN+rVV10, the best at each charge that the defect held. A relaxation stops, often at its first step in the second functional, once it is predicted to gain under 4 meV more in the first or 8 meV in the second, and that gain is counted. One that runs out of steps may have up to 50 meV left. The size correction (after Kumagai and Oba) uses a static permittivity of 9.2 to 10.1 by axis.", "Only the nearest neighbours are listed, so longer bonds may be left out.", "The remaining notes are on the crystal's structure and ground state.", "The gap in r²SCAN+rVV10 is typically 20 to 30% too narrow, by our tests.", "With spin–orbit coupling a gap in r²SCAN+rVV10 is usually too narrow, so it needn't be nearer the real one than the gap without."], "values": {"host_band_gap_eV": 2.18, "stable_charges": [0, -1], "further_charges_may_be_stable": true, "transition_levels": [{"charges": "0/-1", "above_valence_band_eV": 0.37, "below_conduction_band_eV": 1.82}]}, "structure": {"cell": {"a": 6.198, "c": 12.212}, "sites": [["Mg", "2a", 0, 0, 0], ["In", "2c", 0, 0.5, 0.25], ["Al", "2b", 0, 0, 0.5], ["Te", "8g", 0.2144, 0.2608, 0.6303]], "relaxed_in": "r²SCAN+rVV10", "starting_structure": "a calculated one, made by putting other elements into a structure from the Materials Project or the Crystallography Open Database and relaxing it with the learned potential PET-OMat"}, "ground_state": {"method": "r²SCAN+rVV10", "program": "our DFT code", "energy_above_hull_meV_per_atom": 0, "magnetic_order": "none"}, "notes_on_the_results": {"notes": ["VASP then ran HSE06 on three of the defect's structures and on the perfect cell, with the atoms held. Those are the states that were stable in r²SCAN or might become so, and the hybrid hasn't tested any other charge. The valence-band top is the perfect cell's highest level, moved by r²SCAN's step from its k-point to the true top, and the gap of 2.2 eV is HSE06's by our DFT code. These values leave out spin–orbit coupling, which narrows the ground state's gap by 0.24 eV.", "As the Fermi level rises through the gap, the defect's charge goes from 0 to −1. (0/−1) lies 0.37 eV above the valence-band top and 1.82 eV below the conduction-band bottom. No positive state was found to be stable in the gap (but no starting structure put a second hole into the first one's distortion).", "Counting from the valence-band top, the study from r²SCAN+rVV10's energies, in the same gap, has (0/−1) at 0.57 eV. That study's energy at a charge of 0 isn't plain r²SCAN's, whose self-interaction tends to spread a carrier. The trapped hole's energy is taken from its orbital, as calculated in the same structure without that carrier.", "At a charge of −1, it has 4 Te at 2.65 Å, where In had 4 Te at 2.81 Å. At a charge of 0, with one unpaired electron and 80% of the atoms' spin on two Te, it has 4 Te at 2.59 to 2.74 Å, where In had 4 Te at 2.81 Å, and lies 0.4 Å off the site.", "With self-interaction taken out, the study in r²SCAN traps a hole 0.57 eV from the valence-band top, at a charge of 0. Methods can differ by half an eV or more on such a carrier, even on one structure."]}, "run_times": {"this_property": ["Our DFT code, r²SCAN single point, 2 runs (7 atoms): 9 s (36 k-points) and 17 s (200 k-points) on 4 vCPUs (AMD EPYC).", "Our DFT code, r²SCAN single point with band energies, 2 runs (7 atoms, 36 k-points): 12 s (bands at 27 k-points) and 20 s (bands at 62 k-points) on 4 vCPUs (AMD EPYC).", "Our DFT code, HSE06 single point with band energies (7 atoms, 4×4×4 k-mesh, bands at 2 k-points): 43 s on 16 vCPUs (AMD EPYC).", "Our DFT code, r²SCAN single point with band energies (7 atoms, 75 k-points, bands at 4 k-points): 11 s on 4 vCPUs (Intel Xeon 6975P-C).", "Our DFT code, r²SCAN DFPT Γ-point phonons, permittivity and Born charges with their ground state (7 atoms, 75 k-points, 7×7×7 k-mesh for the density and further k-points of its own for the field's response): 2.9 min on 4 vCPUs (AMD EPYC).", "pydefect, finite-size charge corrections, 14 runs: 2 to 5 s each on 4 vCPUs, summing to 42 s.", "Its runs, timed or not, include those on the perfect crystal, and the semilocal search for the defect's structures."]}}